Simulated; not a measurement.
{"series": "AlN with 8 Ca on cation sites and 8 X on cation sites, in a cell of 48 formula units, as a film at +3% strain", "what_changes": "the element X", "about": "These values are gathered from the members' own records, and the series may have further members that aren't given here. A pair of members is compared in the methods that have both. The methods disagree on it if two put it in opposite orders, each by more than any stated margin, and it's otherwise too close to tell if one is within that margin. Signs are counted likewise. A percentage is null where the mean size is within the margin. Agreement between methods doesn't show that they're right.", "quantities": [{"quantity": "the wurtzite phase's gap, in eV", "methods_and_checks": ["DFT, from structures that the learned potential PET-MAD proposed. Each semilocal functional has its own relaxations, and any other method is a single point on those of r²SCAN+rVV10. A film is a bulk cell, strained from its own composition's stress-free wurtzite phase. The gap counts a defect's level. The nearest checks against measurements follow. The HSE06 gap, against AlScN, AlBN, AlYN and ZnMgO films: 12% off on 13 values (mark 10%); the changes are 39% off; 7 of 8 go the right way. This missed our marks."], "members": [{"member": "Ti", "r²SCAN+rVV10": 1.6, "r²SCAN": 1.61, "PBEsol": 1.36, "LDA": 1.32, "HSE06": 2.49}, {"member": "Zr", "r²SCAN+rVV10": 1.77, "r²SCAN": 1.8, "PBEsol": 1.42, "LDA": 1.34, "HSE06": 2.53}, {"member": "Hf", "r²SCAN+rVV10": 2.04, "r²SCAN": 2.08, "PBEsol": 1.65, "LDA": 1.57, "HSE06": 2.83}, {"member": "Si", "r²SCAN+rVV10": 2.65, "r²SCAN": 2.65, "PBEsol": 2.12, "LDA": 2.32, "HSE06": 3.41}], "agreement": {"margin": 0.03, "all methods": {"on_each_member's_sign": {"agree": 4, "disagree": 0}, "on_each_pair's_order": {"agree": 5, "disagree": 0, "too_close_to_tell": 1}}, "r²SCAN against r²SCAN+rVV10": {"on_each_member's_sign": {"agree": 4, "disagree": 0}, "on_each_pair's_order": {"agree": 6, "disagree": 0}, "mean_difference": 0.02, "mean_absolute_difference_as_percent_of_the_mean_size": 1.0, "mean_absolute_difference_in_changes_between_members_as_percent_of_their_mean_size": 4.1}, "PBEsol against r²SCAN+rVV10": {"on_each_member's_sign": {"agree": 4, "disagree": 0}, "on_each_pair's_order": {"agree": 6, "disagree": 0}, "mean_difference": -0.378, "mean_absolute_difference_as_percent_of_the_mean_size": 18.7, "mean_absolute_difference_in_changes_between_members_as_percent_of_their_mean_size": 26.6}, "LDA against r²SCAN+rVV10": {"on_each_member's_sign": {"agree": 4, "disagree": 0}, "on_each_pair's_order": {"agree": 5, "disagree": 0, "too_close_to_tell": 1}, "mean_difference": -0.378, "mean_absolute_difference_as_percent_of_the_mean_size": 18.7, "mean_absolute_difference_in_changes_between_members_as_percent_of_their_mean_size": 19.6}, "HSE06 against r²SCAN+rVV10": {"on_each_member's_sign": {"agree": 4, "disagree": 0}, "on_each_pair's_order": {"agree": 6, "disagree": 0}, "mean_difference": 0.8, "mean_absolute_difference_as_percent_of_the_mean_size": 39.7, "mean_absolute_difference_in_changes_between_members_as_percent_of_their_mean_size": 12.3}}}, {"quantity": "the barrier to uniform reversal by the layered hexagonal structure, in meV per formula unit", "methods_and_checks": ["DFT, from structures that the learned potential PET-MAD proposed. Each semilocal functional has its own relaxations, and any other method is a single point on those of r²SCAN+rVV10. A film is a bulk cell, strained from its own composition's stress-free wurtzite phase. A barrier is its top over the starting state, so it leaves out the larger climb from any lower structure on the way. Barriers have no measured values. The nearest checks against measurements follow, for r²SCAN+rVV10. The steepest slope of a uniform reversal's energy against its polarisation, in stress-free cells, against alloy films' coercive fields: 4.0 times as large on 9 values (mark 50%). This missed our marks. In clamped AlScN it's 6 times. Films switch by nuclei and moving walls. That slope's relative changes, against those of coercive fields: the changes are 39% off; 12 of 14 go the right way. This met our marks."], "members": [{"member": "Ti", "r²SCAN+rVV10": 160.9, "r²SCAN": 171.8, "PBEsol": 123.3, "LDA": 114.0, "HSE06": 165.4}, {"member": "Zr", "r²SCAN+rVV10": 151.8, "r²SCAN": 161.7, "PBEsol": 114.7, "LDA": 108.6, "HSE06": 151.7}, {"member": "Hf", "r²SCAN+rVV10": 150.1, "r²SCAN": 160.6, "PBEsol": 115.7, "LDA": 109.1, "HSE06": 155.9}, {"member": "Si", "r²SCAN+rVV10": 312.3, "r²SCAN": 320.2, "PBEsol": 264.0, "LDA": 261.8, "HSE06": 313.9}], "agreement": {"margin": 2.0, "all methods": {"on_each_member's_sign": {"agree": 4, "disagree": 0}, "on_each_pair's_order": {"agree": 5, "disagree": 0, "too_close_to_tell": 1}}, "r²SCAN against r²SCAN+rVV10": {"on_each_member's_sign": {"agree": 4, "disagree": 0}, "on_each_pair's_order": {"agree": 5, "disagree": 0, "too_close_to_tell": 1}, "mean_difference": 9.8, "mean_absolute_difference_as_percent_of_the_mean_size": 5.1, "mean_absolute_difference_in_changes_between_members_as_percent_of_their_mean_size": 1.9}, "PBEsol against r²SCAN+rVV10": {"on_each_member's_sign": {"agree": 4, "disagree": 0}, "on_each_pair's_order": {"agree": 5, "disagree": 0, "too_close_to_tell": 1}, "mean_difference": -39.4, "mean_absolute_difference_as_percent_of_the_mean_size": 20.3, "mean_absolute_difference_in_changes_between_members_as_percent_of_their_mean_size": 8.5}, "LDA against r²SCAN+rVV10": {"on_each_member's_sign": {"agree": 4, "disagree": 0}, "on_each_pair's_order": {"agree": 5, "disagree": 0, "too_close_to_tell": 1}, "mean_difference": -45.4, "mean_absolute_difference_as_percent_of_the_mean_size": 23.4, "mean_absolute_difference_in_changes_between_members_as_percent_of_their_mean_size": 6.5}, "HSE06 against r²SCAN+rVV10": {"on_each_member's_sign": {"agree": 4, "disagree": 0}, "on_each_pair's_order": {"agree": 5, "disagree": 0, "too_close_to_tell": 1}, "mean_difference": 2.95, "mean_absolute_difference_as_percent_of_the_mean_size": 1.5, "mean_absolute_difference_in_changes_between_members_as_percent_of_their_mean_size": 4.2}}}, {"quantity": "the barrier on the lowest free path found, in meV per formula unit", "methods_and_checks": ["DFT, from structures that the learned potential PET-MAD proposed. Each semilocal functional has its own relaxations, and any other method is a single point on those of r²SCAN+rVV10. A film is a bulk cell, strained from its own composition's stress-free wurtzite phase. A barrier is its top over the starting state, so it leaves out the larger climb from any lower structure on the way. On a free path the rows of atoms needn't reverse in step, so its barrier depends on the cell's size. The main method is r²SCAN+rVV10. The other methods have only the saddle that is highest in the main one. Barriers have no measured values. The nearest checks against measurements follow, for r²SCAN+rVV10. The steepest slope of a uniform reversal's energy against its polarisation, in stress-free cells, against alloy films' coercive fields: 4.0 times as large on 9 values (mark 50%). This missed our marks. In clamped AlScN it's 6 times. Films switch by nuclei and moving walls. That slope's relative changes, against those of coercive fields: the changes are 39% off; 12 of 14 go the right way. This met our marks."], "members": [{"member": "Ti", "r²SCAN+rVV10": 38.4, "r²SCAN": 38.0, "PBEsol": 36.2, "LDA": 35.9, "HSE06": 38.0}, {"member": "Zr", "r²SCAN+rVV10": 34.3, "r²SCAN": 34.3, "PBEsol": 30.4, "LDA": 29.5, "HSE06": 33.8}, {"member": "Hf", "r²SCAN+rVV10": 36.7, "r²SCAN": 36.7, "PBEsol": 32.8, "LDA": 32.2, "HSE06": 35.8}, {"member": "Si", "r²SCAN+rVV10": 58.2, "r²SCAN": 56.8, "PBEsol": 54.8, "LDA": 56.0, "HSE06": 56.7}], "agreement": {"margin": 2.0, "all methods": {"on_each_member's_sign": {"agree": 4, "disagree": 0}, "on_each_pair's_order": {"agree": 4, "disagree": 0, "too_close_to_tell": 2}}, "r²SCAN against r²SCAN+rVV10": {"on_each_member's_sign": {"agree": 4, "disagree": 0}, "on_each_pair's_order": {"agree": 5, "disagree": 0, "too_close_to_tell": 1}, "mean_difference": -0.45, "mean_absolute_difference_as_percent_of_the_mean_size": 1.1, "mean_absolute_difference_in_changes_between_members_as_percent_of_their_mean_size": 6.3}, "PBEsol against r²SCAN+rVV10": {"on_each_member's_sign": {"agree": 4, "disagree": 0}, "on_each_pair's_order": {"agree": 5, "disagree": 0, "too_close_to_tell": 1}, "mean_difference": -3.35, "mean_absolute_difference_as_percent_of_the_mean_size": 8.0, "mean_absolute_difference_in_changes_between_members_as_percent_of_their_mean_size": 7.6}, "LDA against r²SCAN+rVV10": {"on_each_member's_sign": {"agree": 4, "disagree": 0}, "on_each_pair's_order": {"agree": 5, "disagree": 0, "too_close_to_tell": 1}, "mean_difference": -3.5, "mean_absolute_difference_as_percent_of_the_mean_size": 8.4, "mean_absolute_difference_in_changes_between_members_as_percent_of_their_mean_size": 13.4}, "HSE06 against r²SCAN+rVV10": {"on_each_member's_sign": {"agree": 4, "disagree": 0}, "on_each_pair's_order": {"agree": 4, "disagree": 0, "too_close_to_tell": 2}, "mean_difference": -0.825, "mean_absolute_difference_as_percent_of_the_mean_size": 2.0, "mean_absolute_difference_in_changes_between_members_as_percent_of_their_mean_size": 5.0}}}, {"quantity": "the polarisation that reverses by the layered hexagonal structure, in μC/cm²", "methods_and_checks": ["DFT, from structures that the learned potential PET-MAD proposed. Each semilocal functional has its own relaxations, and any other method is a single point on those of r²SCAN+rVV10. A film is a bulk cell, strained from its own composition's stress-free wurtzite phase. The nearest checks against measurements follow, for r²SCAN+rVV10. The polarisation, against the remanent one of AlScN, AlBN, AlYN, AlGdN, GaScN and ZnMgO films: 7% off on 15 values (mark 10%); the changes are 37% off; 6 of 6 go the right way. This met our marks."], "members": [{"member": "Ti", "r²SCAN+rVV10": 103.0, "r²SCAN": 103.7, "PBEsol": 100.4, "LDA": 100.4}, {"member": "Zr", "r²SCAN+rVV10": 93.7, "r²SCAN": 94.5, "PBEsol": 90.9, "LDA": 90.7}, {"member": "Hf", "r²SCAN+rVV10": 94.7, "r²SCAN": 95.5, "PBEsol": 92.3, "LDA": 92.3}, {"member": "Si", "r²SCAN+rVV10": 114.6, "r²SCAN": 114.6, "PBEsol": 113.0, "LDA": 114.4}], "agreement": {"margin": 0.3, "all methods": {"on_each_member's_sign": {"agree": 4, "disagree": 0}, "on_each_pair's_order": {"agree": 6, "disagree": 0}}, "r²SCAN against r²SCAN+rVV10": {"on_each_member's_sign": {"agree": 4, "disagree": 0}, "on_each_pair's_order": {"agree": 6, "disagree": 0}, "mean_difference": 0.575, "mean_absolute_difference_as_percent_of_the_mean_size": 0.6, "mean_absolute_difference_in_changes_between_members_as_percent_of_their_mean_size": 3.5}, "PBEsol against r²SCAN+rVV10": {"on_each_member's_sign": {"agree": 4, "disagree": 0}, "on_each_pair's_order": {"agree": 6, "disagree": 0}, "mean_difference": -2.35, "mean_absolute_difference_as_percent_of_the_mean_size": 2.3, "mean_absolute_difference_in_changes_between_members_as_percent_of_their_mean_size": 5.4}, "LDA against r²SCAN+rVV10": {"on_each_member's_sign": {"agree": 4, "disagree": 0}, "on_each_pair's_order": {"agree": 6, "disagree": 0}, "mean_difference": -2.05, "mean_absolute_difference_as_percent_of_the_mean_size": 2.0, "mean_absolute_difference_in_changes_between_members_as_percent_of_their_mean_size": 12.1}}}]}